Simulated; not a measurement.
{"formula": "RbNaOs2O8", "space_group": "C2/m", "property": "electric field gradients and quadrupole couplings", "method": {"name": "r²SCAN", "program": "dft", "known_error": "These runs use the DFT code's usual PAW data, as the ground state did."}, "notes": ["The gradients are for atoms at rest. Vzz is the tensor's principal value of largest size. A coupling is the size of eQVzz/h, for the isotope's tabulated quadrupole moment Q (Stone, IAEA, INDC(NDS)-0833, 2021). A site's number counts its element's sites in the structure's order.", "Spin–orbit coupling is left out, which can move the gradients at and beside Os. In our tests it moved some heavy elements' by next to nothing, and Bi's in Bi₂Se₃ by over half.", "We haven't compared a gradient at Os with measurement, so the known error doesn't cover it.", "The gradients are those of the magnetic state, whose order, uneven filling of the orbitals or slight distortion can give a site a gradient or an asymmetry that the structure's symmetry forbids. Where it makes a site's atoms differ, the largest is given. An NQR line leaves out the hyperfine field of that order, which would split it.", "The gradient at Os depends on how its open d shell is filled, which spin–orbit coupling, left out here, can change. In our tests on four salts of Fe with nearly degenerate d orbitals, the splittings were mostly 1.6 to 3 times too large.", "The remaining notes are on the crystal's structure and ground state.", "The magnetic orders were compared without spin–orbit coupling, which is strong on Os, and can change which is lowest.", "r²SCAN can choose the wrong magnetic order, or give one to a crystal that really has none."], "caution": "Some of these results are doubtful; see the notes after them.", "values": {"sites": {"Rb": {"Vzz_1e21_V_per_m2": -6.27, "asymmetry": 0.03, "isotope": "87Rb", "quadrupole_coupling_size_MHz": 20.2, "highest_NQR_line_MHz": 10.1}, "Na": {"Vzz_1e21_V_per_m2": -0.25, "asymmetry": 0.57, "isotope": "23Na", "quadrupole_coupling_size_MHz": 0.623, "highest_NQR_line_MHz": 0.328}, "Os": {"Vzz_1e21_V_per_m2": 26.8, "asymmetry": 0.11, "Vzz_axis": "at 47° to its shortest bond (to O)", "isotope": "189Os", "quadrupole_coupling_size_MHz": 557, "highest_NQR_line_MHz": 279}, "O1": {"Vzz_1e21_V_per_m2": -6.63, "asymmetry": 0.86, "isotope": "17O", "quadrupole_coupling_size_MHz": 4.11, "highest_NQR_line_MHz": 1.11}, "O2": {"Vzz_1e21_V_per_m2": -7.45, "asymmetry": 0.83, "isotope": "17O", "quadrupole_coupling_size_MHz": 4.61, "highest_NQR_line_MHz": 1.26}, "O3": {"Vzz_1e21_V_per_m2": -6.86, "asymmetry": 0.91, "isotope": "17O", "quadrupole_coupling_size_MHz": 4.24, "highest_NQR_line_MHz": 1.14}}}, "structure": {"cell": {"a": 10.446, "b": 5.928, "c": 7.674, "beta": 90.45}, "sites": [["Rb", "2a", 0, 0, 0], ["Na", "2c", 0, 0, 0.5], ["Os", "4i", 0.33, 0, 0.2329], ["O", "4i", 0.1727, 0, 0.3051], ["O", "4i", 0.3199, 0, 0.006], ["O", "8j", 0.0838, 0.2653, 0.6965]], "relaxed_in": "r²SCAN", "starting_structure": "a calculated one from the Alexandria database"}, "ground_state": {"method": "r²SCAN", "program": "dft", "energy_above_hull_meV_per_atom": 47, "magnetic_order": "antiferromagnetic", "kind_of_order_is_decided_in_this_method": false}, "notes_on_the_results": {"notes": ["By Löwdin's projections in the DFT code, Os's d orbitals hold 5.55 electrons, and dxy + dx²−y² − (dxz + dyz)/2 − dz² is +0.35, with z along the axis of Vzz. These counts move charge from anions to cations, so they compare only between sites with like neighbours, and to about 0.03 electron. A positive imbalance makes Vzz more positive, but uneven p orbitals, which aren't counted, often outweigh it.", "Where the asymmetry is near 1, Vzz's sign and axis say little.", "The remaining notes are on the crystal's structure and ground state.", "The crystal's relaxation began in space group P-3m1 with 12 atoms in the primitive cell, and didn't keep that symmetry.", "The magnetic order is undecided, since the lowest states are too close to rank with confidence.", "Without a U, the gap in r²SCAN of a compound with moments on an open d shell can be several times too narrow."]}, "run_times": {"this_property": ["r²SCAN single point with electric field gradients (24 atoms, 144 k-points, spin-polarised): 45 s on 16 vCPUs (Intel Xeon).", "r²SCAN single point (24 atoms, 144 k-points, spin-polarised): 23 s on 16 vCPUs (AMD EPYC).", "Together these used 18 vCPU-minutes."]}}